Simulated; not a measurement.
{"formula": "Cu3N", "space_group": "Pm-3m", "property": "the optical frequencies, with the atoms that move in each", "method": {"name": "lattice dynamics at Γ, starting from the crystal as relaxed in PBE+D3", "program": "our DFT code", "run_in": "PBE+D3", "as_run": ["Our DFT code calculated the vibrations at Γ by perturbation theory in PBE+D3, for the relaxed crystal."], "in_general": "The harmonic frequencies at the zone centre of the primitive cell are calculated in the ground state's own method and magnetic order, for a metal or an insulator. They leave out the longitudinal shift, anharmonicity and the rest of the zone, so they can't show that a crystal is stable. Against 15 or more crystals' measurements, r²SCAN's and HSE06's highest frequency was typically 2 or 3% off, more if soft. Our DFT code gives the force constants, or VASP the forces on displaced atoms, from which our own scripts take them. The scripts impose the crystal's symmetry and the acoustic sum rule, and find the modes."}, "notes": ["Our DFT code calculated the vibrations at Γ by perturbation theory in PBE+D3, for the relaxed crystal."], "values": {"lowest_optical_vibration_at_Γ_in_cm⁻¹": 87, "highest_vibration_at_Γ_without_the_longitudinal_shift_in_cm⁻¹": 668}, "structure": {"cell": {"a": 3.782}, "sites": [["Cu", "3c", 0, 0.5, 0.5], ["N", "1b", 0.5, 0.5, 0.5]], "relaxed_in": "PBE+D3", "starting_structure": "a measured one from the Crystallography Open Database"}, "notes_on_the_results": {"notes": ["Optical vibrations at Γ in cm⁻¹, each with the element that has the largest share of its kinetic energy: 87 (×3, 100% Cu), 149 (×3, 88% Cu), 668 (×3, 81% N). In a polar crystal these are the transverse frequencies.", "Each element's frequency in cm⁻¹, if one of its atoms moved in every primitive cell, all in step, with the other atoms held, as a root mean square over sites and directions: Cu 194 and N 603. That leaves out the forces between an atom and its own copies, the nearest 3.8 Å away, so an atom that moved alone could be far faster. The root mean square of all the frequencies at Γ, with the three acoustic ones as zero, is 345 cm⁻¹."]}, "run_times": {"this_calculation": ["Our DFT code, PBE+D3 DFPT Γ-point phonons with their ground state (4 atoms, 686 k-points): 17 s on 4 vCPUs (AMD EPYC)."]}}